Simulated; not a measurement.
{"formula": "Na2RhH5", "space_group": "Pnma", "property": "effective masses", "method": {"name": "r²SCAN without spin–orbit coupling or phonons, as the bare bands' conductivity masses, averaged over each edge's carriers at 300 K", "program": "The DFT code and BoltzTraP2 26.3.1"}, "notes": ["A carrier's mass is the harmonic mean over directions.", "The distance to the next band is the least at one k-point, among the states within 0.1 eV of the edge.", "Coordinates of k are in the reciprocal axes of the conventional cell.", "The remaining notes are on the crystal's structure and ground state.", "The gap in r²SCAN is typically 20 to 30% too narrow, by our tests."], "caution": "Some of these results are doubtful; see the notes after them.", "structure": {"cell": {"a": 6.522, "b": 4.945, "c": 10.03}, "sites": [["Na", "4c", 0.0177, 0.25, 0.2109], ["Na", "4c", 0.3336, 0.25, 0.9191], ["Rh", "4c", 0.3347, 0.25, 0.5584], ["H", "4a", 0, 0, 0], ["H", "4c", 0.2004, 0.25, 0.4133], ["H", "4c", 0.456, 0.25, 0.6997], ["H", "8d", 0.1834, 0.0284, 0.6192]], "relaxed_in": "r²SCAN", "starting_structure": "a calculated one from the Alexandria database"}, "values": {"electron_mass_mₑ": 0.84, "electron_masses_by_direction_mₑ": {"along b": 0.4, "along a": 1.1, "along c": 4.1}, "electron_density_of_states_mass_mₑ": 4.0, "effective_density_of_conduction_states_at_300_K_per_cm3": 2e+20, "conduction_bottom_at": "near k = (0.32, 0.33, 0)", "distance_to_the_next_conduction_band_eV": 0.0, "hole_mass_mₑ": 16, "hole_masses_by_direction_mₑ": {"along c": 13, "along b": 15, "along a": 21}, "hole_density_of_states_mass_mₑ": 15, "effective_density_of_valence_states_at_300_K_per_cm3": 1.5e+21, "valence_top_at": "Γ", "distance_to_the_next_valence_band_eV": 0.0}, "ground_state": {"method": "r²SCAN", "program": "dft", "energy_above_hull_meV_per_atom": 3, "magnetic_order": "none"}, "notes_on_the_results": {"on_the_method": {"known_error": "We have no test on bands as narrow as its holes', whose masses depend strongly on the functional, and whose real carriers often hop as small polarons."}}, "run_times": {"this_property": ["r²SCAN single point with band energies, 6 runs (32 atoms, 36 k-points): from 10 s (bands at 42 k-points) to 27 s (bands at 255 k-points) on 16 vCPUs, summing to 1.8 min.", "r²SCAN single point with band energies (32 atoms, 36 k-points, bands at 1 k-point): 10 s on 4 vCPUs (Intel Xeon).", "BoltzTraP2, band interpolation and Boltzmann transport (32 atoms, 12 bands, 782 irreducible k-points): 20 s on 4 vCPUs (Intel Xeon).", "Together these used 31 vCPU-minutes."]}}